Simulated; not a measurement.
{"formula": "V3InSb5", "space_group": "P6/mmm", "property": "Bader charges", "method": {"name": "r²SCAN+rVV10, with Bader's analysis of the density", "program": "our DFT code", "known_error": "In our tests on over 100 crystals, our DFT code's and VASP's mean charges of an element differed by 0.01 e in the median, and by about 0.3 e at most, in perchlorates, where our DFT code's match a calculation with all the electrons."}, "notes": ["Sites are numbered by element in the order of the structure's list, and are given only where an element's atoms differ by 0.05 e or more.", "A Bader charge is not an oxidation state: in a salt it's usually smaller, and in an alloy it also counts how the atoms share the space.", "Our own script averages the atoms' charges, and gives any maximum of the density on a bond between two like atoms of a non-metal or metalloid to those atoms.", "Electrons between the atoms, as in an electride, count as an atom's unless the density has a maximum there.", "The values leave out spin–orbit coupling.", "The remaining notes are on the crystal's structure and ground state.", "A non-collinear magnetic order, of which none was calculated, may be lower.", "r²SCAN+rVV10 can give a metal moments that are too large, or that the real one lacks, and can choose the wrong order."], "caution": "The crystal's structure or ground state is in some doubt; see the notes after the results.", "structure": {"cell": {"a": 5.415, "c": 8.583}, "sites": [["V", "3f", 0.5, 0, 0], ["In", "1b", 0, 0, 0.5], ["Sb", "1a", 0, 0, 0], ["Sb", "4h", "1/3", "2/3", 0.2686]], "relaxed_in": "r²SCAN+rVV10", "starting_structure": "a calculated one from the Open Quantum Materials Database"}, "values": {"mean_charges_e": {"V": 0.69, "In": 0.48, "Sb": -0.51}, "charges_of_unlike_sites_e": {"Sb1": -0.76, "Sb2": -0.45}, "mean_basin_volumes_Å3": {"V": 11.7, "In": 30.6, "Sb": 30.4}}, "ground_state": {"method": "r²SCAN+rVV10", "program": "our DFT code", "energy_above_hull_meV_per_atom": 153, "magnetic_order": "ferrimagnetic", "kind_of_order_is_decided_in_this_method": false}, "notes_on_the_results": {"notes": ["The remaining notes are on the crystal's structure and ground state.", "The magnetic order is undecided, since most of the net moment is that of V spins, alone or in chains or layers, on which the other spins' couplings largely cancel, and no order was obtained that differs only in that these alternate.", "In its magnetic order, a distortion strains the crystal by up to 0.4% and shifts atoms by up to 0.01 Å, which is averaged out in the structure that is given."]}, "run_times": {"this_property": ["Our DFT code, r²SCAN+rVV10 single point with Bader charges (9 atoms, 500 k-points, spin-polarised): 37 s on 16 vCPUs (AMD EPYC)."]}}